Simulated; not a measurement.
{"step": "CF2O* → CF2* + O*", "face": "Co(0001)", "about": "Part of a network of reactions for the thermal atomic layer deposition of Co on itself. The slab was cut from the crystal at rev-vdW-DF2's lattice (a = 2.478, c = 4.003 Å), and is 6.0 Å thick, with its lowest 50% of atoms held. It's a magnet in rev-vdW-DF2, with up to 1.7 μB on an atom, and the learned potentials that proposed its structures take no spin. In rev-vdW-DF2's tests of this slab with Cl, CO and an adatom, a finer k-mesh than the energies' moved an energy of adsorption by up to 0.02 eV (1.2%), a wider cell (where the site was the same) by 0.01 eV (0.7%), and more held layers by 0.02 eV (0.9%), where the percentages are of those energies' mean size. r²SCAN+rVV10 makes the clean slab a stronger magnet than rev-vdW-DF2 does (1.80 μB an atom against 1.67), and can stand apart on it: counted from CH₄ and H₂, it puts a C atom 0.67 eV higher, against at most 0.13 on the pure metals without spin.", "method": "Plane-wave PAW DFT in our DFT code. rev-vdW-DF2 made the structures and vibrations, from starts that learned potentials proposed, and r²SCAN+rVV10, optB88-vdW and RPBE are single points on those structures. optB88-vdW is close kin to rev-vdW-DF2, so their agreement shows little, and RPBE has no dispersion, so it binds large fragments too weakly. A star marks what is adsorbed. Each fragment is alone in its cell on a clean face, where a film that grows is crowded and rough. Energies are electronic, with no zero-point energy unless they say so. The slab is Co64, with its lowest 32 atoms held, in a cell of 0.85 nm² by 22.5 Å, with a dipole correction. Its k-mesh is 2×2 shifted for structures and 3×3 shifted for energies, which are extrapolated from a Gaussian smearing of 0.2 eV. Each energy had a search for lower electronic states. rev-vdW-DF2's also tested for a magnet, and the other methods have spin only where it found one. Wavenumbers are with the slab held still, so by the reduced mass the stretch of a bond to one of its atoms is too low, by up to about half where that atom is much the lighter. Reactants and products are each at their lowest found, and apart, from runs that aren't among those timed here. Free molecules and solids were relaxed in rev-vdW-DF2 too, in cells and meshes of their own, and each method has one cutoff for them and the slab. Atoms count as bonded within 1.22 times the sum of their covalent radii plus 0.1 Å, and hollows of different stacking aren't told apart.", "search": "The learned potential PET-MAD began 18 scans and 40 guesses with the bonds half made, and refined the lowest, which it also tried at 24 other places. Another learned potential climbed from 32 copies of the lowest tops. DFT tried 4 of the lowest paths, and a lower one may exist. Moves between sites and conformers are taken to be faster than the step. One calculator jumped between all these structures, which is the likely cause of any warning on its trajectory's energy.", "known_errors": ["Against 15 barriers of small molecules on Ru, Rh, Ir and NiAl, derived from measurements (three are those of functionals that match molecular beams, one of them RPBE), the mean absolute error was 0.41 eV (46% of the mean size) in rev-vdW-DF2, 0.50 (55%) in r²SCAN+rVV10, 0.35 (39%) in optB88-vdW and 0.16 (18%) in RPBE. On average rev-vdW-DF2 put the 7 from the gas 0.56 eV (77%) too low, the 5 splittings on the surface 0.29 eV (31%) too low and the 3 recombinations 0.28 eV (22%) too high. In rev-vdW-DF2, 29 differences between them of over 0.2 eV (0.87 on average) were 58% off, and 86% had the right sign. So rev-vdW-DF2 missed our pass mark (0.2 eV and 25%, with differences under 50% off and 85% right in sign). RPBE met it. Trends between faces are barely tested. No measured case had a halogen, a precursor or a large ligand, or was on Mo or a silicide.", "A random 162 steps were searched again on PET-MAD alone, about three times as hard and from another seed. In rev-vdW-DF2 its top was over 0.1 eV lower (about 14% of a typical barrier) in 24, and that much higher in 11. Only 10 of the lower ones were converged saddles that lead to the products, and those were at most 0.5 eV lower.", "As a test of the program alone, VASP made r²SCAN+rVV10 single points on the same structures for 1099 steps of smaller fragments without spin. Its barriers differed from our DFT code's by a mean 0.004 eV (0.6% of their mean size), and by at most 0.03."], "outcome": "The top is a saddle that was converged on DFT's forces, with a negative curvature along its mode. DFT relaxations from its two sides gave the structures before and after it. Those could stop at 0.05 eV/Å, so either may be a shelf and no true minimum.", "top_above_the_reactants_eV": {"rev-vdW-DF2": 0.64, "r²SCAN+rVV10": 0.53, "optB88-vdW": 0.65, "RPBE": 0.66, "range": "0.13 eV, 21% of their mean size (0.12 eV without RPBE)"}, "top_above_the_free_molecule_eV": {"rev-vdW-DF2": 0.14, "r²SCAN+rVV10": -0.08, "optB88-vdW": 0.09, "RPBE": 1.07, "range": "1.15 eV, 333% of their mean size (0.22 eV without RPBE)", "signs": "differ"}, "reaction_energy_eV": {"rev-vdW-DF2": -0.31, "r²SCAN+rVV10": -0.23, "optB88-vdW": -0.31, "RPBE": -0.23, "range": "0.08 eV, 30% of their mean size (0.08 eV without RPBE)", "signs": "agree"}, "rates": {"about": "By transition-state theory, at kT/h over the highest in free energy of the top and the two sides, with no tunnelling, diffusion or count of equivalent paths. Where two fragments meet, a constant is per site, and is to be multiplied by both coverages. The adsorbate's atoms vibrate harmonically on a rigid slab, with imaginary modes and those under 50 cm⁻¹ raised to that, which understates the entropy of what is loosely bound.", "°C": [200, 300, 400], "forward": {"rev-vdW-DF2_zero_point_change_to_the_top_eV": -0.04, "rev-vdW-DF2_prefactor_over_the_top_at_300_°C_per_s": "7.1e+12", "log10_rate_constant_per_s": {"rev-vdW-DF2": [6.4, 7.5, 8.4], "r²SCAN+rVV10": [7.6, 8.6, 9.3], "optB88-vdW": [6.3, 7.5, 8.3], "RPBE": [6.2, 7.4, 8.3], "range": [1.4, 1.2, 1.0], "range_without_RPBE": [1.3, 1.1, 1.0]}}, "backward": {"rev-vdW-DF2_zero_point_change_to_the_top_eV": 0.0, "rev-vdW-DF2_prefactor_over_the_top_at_300_°C_per_s": "6.5e+12", "log10_rate_constant_per_s": {"rev-vdW-DF2": [2.6, 4.4, 5.6], "r²SCAN+rVV10": [4.7, 6.1, 7.1], "optB88-vdW": [2.5, 4.3, 5.6], "RPBE": [3.4, 5.0, 6.2], "range": [2.2, 1.8, 1.5], "range_without_RPBE": [2.2, 1.8, 1.5]}}, "from_the_gas": {"about": "Of an ideal gas that is trapped at every collision, and then either leaves or takes this step, on 15 sites a nm².", "collisions_per_site_and_s_at_10_Pa": [9900.0, 9000.0, 8300.0], "log10_chance_per_collision": {"rev-vdW-DF2": [-5.5, -5.1, -4.9], "r²SCAN+rVV10": [-3.2, -3.2, -3.3], "optB88-vdW": [-5.0, -4.7, -4.5], "RPBE": [-15.4, -13.3, -11.8], "range": [12.2, 10.1, 8.5], "range_without_RPBE": [2.3, 1.9, 1.6]}}}, "in_rev-vdW-DF2": {"apart": {"CF2O*": "O to 2 Co; C to 1 Co", "CF2*": "C to 2 Co", "O*": "O to 3 Co"}, "along_the_path": {"before": {"eV_against_the_top_on_the_structures_mesh": -0.68, "parting_O1–C2_Å": 1.36, "bonded": "O to 2 Co; C to 1 Co"}, "top": {"eV_against_the_top_on_the_structures_mesh": 0.0, "parting_O1–C2_Å": 1.97, "bonded": "O to 3 Co; C to 1 Co"}, "after": {"eV_against_the_top_on_the_structures_mesh": -0.96, "parting_O1–C2_Å": 2.84, "bonded": "O to 3 Co; C to 2 Co"}}, "at_the_top": {"bonds_to_the_slab_Å": {"O1–Co(s)": [1.87, 1.87, 2.07], "C2–Co(s)": [1.84]}, "own_bonds_Å": {"C2–F3": 1.32, "C2–F4": 1.32}, "bader_charge_e": -0.94, "bader_charges_e": {"O1": -0.89, "C2": 1.23, "F3": -0.64, "F4": -0.64}, "work_function_eV": {"clean": 5.21, "with_it": 5.21}, "d_band_centre_of_the_bonded_atoms_when_clean_eV": -1.39, "moment_of_the_cell_μB": {"clean": 106.89, "with_it": 106.34}, "largest_move_of_a_slab_atom_Å": 0.19, "wavenumbers_cm-1": "241i 47 123 139 254 255 280 399 532 640 1089 1130", "structure_Å": "O1 0.00 0.00 1.31; C2 1.60 -0.91 2.01; F3 2.12 0.01 2.79; F4 1.07 -1.83 2.80; Co(s) -1.10 -0.86 0.07; Co(s) 1.50 -0.86 0.17; Co(s) 0.20 1.38 0.07"}}, "notes": ["In RPBE the reactant lies above the free molecule at this structure, so that method's rates here mean little.", "No barrier was sought between the gas and its adsorbed state."], "run_times": ["a search for a fragment's poses with the learned potential PET-MAD (68 atoms): 591 s on 16 vCPUs (Intel Xeon).", "a search for a step's saddles with the learned potential PET-MAD (68 atoms): 973 s on 16 vCPUs (Intel Xeon).", "rev-vdW-DF2 search for a saddle and its ends in our DFT code, with the learned potential PET-MAD choosing the steps, 2 runs (68 atoms): 696 to 1,375 s each on 16 vCPUs (AMD EPYC, Intel Xeon).", "rev-vdW-DF2 relaxation of a slab in our DFT code (64 atoms): 82 s on 16 vCPUs (Intel Xeon).", "rev-vdW-DF2 single point on a slab in our DFT code, with a search for lower electronic states, 3 runs (64 to 68 atoms): 138 to 467 s each on 16 vCPUs (Intel Xeon).", "r²SCAN+rVV10 single point on a slab in our DFT code, with a search for lower electronic states, 2 runs (64 to 68 atoms): 241 to 522 s each on 16 vCPUs (AMD EPYC).", "optB88-vdW single point on a slab in our DFT code, with a search for lower electronic states, 2 runs (64 to 68 atoms): 277 to 444 s each on 16 vCPUs (AMD EPYC, Intel Xeon).", "RPBE single point on a slab in our DFT code, with a search for lower electronic states, 2 runs (64 to 68 atoms): 124 to 631 s each on 16 vCPUs (AMD EPYC, Intel Xeon).", "searches for saddles and their ends with a learned potential, and not DFT (68 atoms): 15 s on one shared H100.", "rev-vdW-DF2 force constants of an adsorbate by finite differences in our DFT code (68 atoms): 889 s on 16 vCPUs (Intel Xeon)."]}